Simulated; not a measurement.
{"formula": "MnTi(BO3)2", "space_group": "R-3", "property": "dielectric response", "method": {"name": "r²SCAN+U (U = 1.7 eV on Mn and 1.4 eV on Ti) finite displacements for the vibrations and the Born charges, by forces and Berry phases, and HSE06 perturbation theory for the electronic permittivity, at 0 K, in its magnetic order and averaged over that order's domains", "program": "dft", "known_error": "In our tests of this method on magnetic insulators in which HSE06 gave a value, most of them with a U, the electronic permittivity was typically 5% from the measured one (12 crystals, whose mean errors reached 10%), and the static one typically 7% (15, many measured at room temperature, whose mean errors reached 21%)."}, "notes": ["Perturbation theory here doesn't take r²SCAN with spin, so the electronic permittivity is HSE06's, on the same structure.", "The indices and the reflectance, at normal incidence, hold well below the gap and above the vibrations, and the polarisability is by Clausius and Mossotti's relation. A single permittivity is a mean over directions, and the single index and the reflectance follow from the mean electronic permittivity. The principal indices are listed lowest first, and the birefringence is their spread.", "Tensors have x along a and y in the plane of a and b, and a Born tensor is that of the atom at its site's listed position, with a row for each direction of the field.", "The listed frequencies are harmonic, at Γ and transverse, with each degenerate set given once. Stability away from Γ wasn't calculated.", "The remaining notes are on the crystal's structure and ground state.", "In our tests on oxides of divalent Mn or Ni, the gap in r²SCAN with a U was mostly too narrow, by up to 1.8 eV.", "r²SCAN+U can choose the wrong magnetic order, or give one to a crystal that really has none."], "caution": "The crystal's structure or ground state is in some doubt; see the notes after the results.", "values": {"static_permittivity": 15.4, "electronic_permittivity": 4.07, "ionic_permittivity": 11.4, "refractive_index": 2.02, "principal_refractive_indices": [1.927, 2.062, 2.062], "birefringence": 0.134, "reflectance_below_the_gap": 0.114, "electronic_polarisability_Å3_per_formula_unit": 11.6, "static_permittivity_tensor": [[16.6, 0, 0], [0, 16.6, 0], [0, 0, 13.1]], "electronic_permittivity_tensor": [[4.25, 0, 0], [0, 4.25, 0], [0, 0, 3.71]], "born_charges_e": [{"site": "Mn", "mean": 2.66, "tensor": [[2.48, -0.13, 0], [0.13, 2.48, 0], [0, 0, 3.01]]}, {"site": "Ti", "mean": 5.5, "tensor": [[5.82, -0.5, 0], [0.5, 5.82, 0], [0, 0, 4.86]]}, {"site": "B", "mean": 2.58, "tensor": [[3.41, 0.58, 0], [-0.58, 3.41, 0], [0, 0, 0.92]]}, {"site": "O", "mean": -2.22, "tensor": [[-1.78, -0.04, 0.45], [0.14, -3.26, 0.77], [0.46, 0.55, -1.62]]}], "infrared_active_frequencies_cm-1": [187, 189, 266, 321, 334, 421, 629, 690, 947, 1205], "permittivity_that_each_adds": [1.22, 2.22, 0.53, 0.0, 5.4, 0.61, 0.26, 0.28, 0.02, 0.82], "other_optical_frequencies_cm-1": [243, 333, 392, 466, 634, 726, 960, 1222], "highest_polar_longitudinal_frequency_cm-1": 1397}, "structure": {"cell": {"a": 4.715, "c": 14.923}, "sites": [["Mn", "3a", 0, 0, 0], ["Ti", "3b", 0, 0, 0.5], ["B", "6c", 0, 0, 0.2437], ["O", "18f", 0.027, 0.3044, 0.2444]], "relaxed_in": "r²SCAN+U (U = 1.7 eV on Mn and 1.4 eV on Ti)", "starting_structure": "a calculated one from the Open Quantum Materials Database"}, "ground_state": {"method": "r²SCAN+U", "program": "dft", "energy_above_hull_meV_per_atom": 4, "magnetic_order": "antiferromagnetic", "kind_of_order_is_decided_in_this_method": false}, "notes_on_the_results": {"notes": ["Of the 11.4 that the ions add to the mean permittivity, 5.40 comes from the vibration at 334 cm⁻¹ (kinetic energy 50% O and 45% Ti), 2.22 from that at 189 cm⁻¹ (63% Mn and 32% O) and 1.22 from that at 187 cm⁻¹ (65% Mn, 22% O and 10% Ti). The polar vibrations' mean frequency, weighted by what each adds and taken over inverse squares, is 268 cm⁻¹.", "The lowest optical vibration's kinetic energy is 65% Mn, 22% O and 10% Ti, and the highest one's 75% B and 25% O.", "The structure's symmetry forbids piezoelectricity.", "For comparison, the crystal was relaxed again and calculated wholly in PBEsol, with a U of 3.9 eV on Mn. Its volume there is 0.4% smaller. Its gap on the k-mesh is then 2.29 eV. That gives a mean electronic permittivity of 4.86 and a static one of 17.8, with the lowest vibration at 180 cm⁻¹. That relaxation, and any run in PBEsol with phonons or Berry phases, count in this record's times, but not in its values.", "The remaining notes are on the crystal's structure and ground state.", "The magnetic order is undecided, since the lowest states are too close to rank with confidence.", "The gap depends on the order: in r²SCAN+U and on the same k-points, another state, with a net moment of 5.0 μB per formula unit, has a gap that is 0.14 eV narrower."]}, "run_times": {"this_property": ["r²SCAN+U finite-difference Γ-point phonons with their ground state (20 atoms, 90 k-points, spin-polarised): 9.1 min on 16 vCPUs (AMD EPYC).", "r²SCAN+U single point with Berry-phase polarisation, 31 runs (20 atoms, 120 k-points, spin-polarised): 14 to 28 s each on 16 vCPUs (AMD EPYC), summing to 12 min.", "HSE06 single point (20 atoms, 24 k-points, spin-polarised): 24 s on 16 vCPUs (AMD EPYC).", "HSE06 DFPT permittivity and Born charges with their ground state (20 atoms, 24 k-points, further k-points of its own for the field's response, spin-polarised): 8.2 min on 16 vCPUs (AMD EPYC).", "PBEsol+U single point (20 atoms, 48 k-points, spin-polarised): 17 s on 4 vCPUs (AMD EPYC).", "PBEsol+U single point (20 atoms, 216 k-points, spin-polarised): 16 s on 16 vCPUs (AMD EPYC).", "PBEsol+U relaxation (20 atoms, 48 k-points, spin-polarised, 6 steps): 13 s on 16 vCPUs (AMD EPYC).", "PBEsol+U single point with band energies, 2 runs (20 atoms, 216 k-points, spin-polarised): 23 s (bands at 75 k-points) and 32 s (bands at 194 k-points) on 16 vCPUs (AMD EPYC).", "PBEsol+U DFPT Γ-point phonons, permittivity and Born charges with their ground state (20 atoms, 90 k-points, further k-points of its own for the field's response, spin-polarised): 2.2 min on 16 vCPUs (AMD EPYC).", "Together these used 8.8 vCPU-hours."]}}